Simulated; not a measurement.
{"material": "AlN with Ga on 83.3% of the cation sites, stress-free", "series": ["AlN with n Ga on cation sites, in a cell of 48 formula units, stress-free: the number n changes"], "method": "Plane-wave PAW DFT in our DFT code, with static nuclei, in a neutral periodic cell of 48 formula units, Ga40Al8N48. Structures were searched with the learned potential PET-MAD, which also proposed the steps, and relaxed on r²SCAN+rVV10's forces at the k-point (¼, ¼, ¼). Values in r²SCAN, PBEsol and LDA are each relaxed again in that functional, on its own lattice, and HSE06's are single points on the r²SCAN+rVV10 structures. Energies, gaps and charges are taken on four k-points that include Γ, after a search for lower electronic states, which also tries spin in the main method, and in the others if the gap is narrow. A gap is between the last filled and the first empty level there, a defect's included. The smooth cutoff is centred at 570 eV, or 510 eV in HSE06. The cell's size and c/a are free, and it keeps its hexagonal shape. The cations are in one fixed quasi-random arrangement. Coordinations are Hoppe's effective ones, with their weighted bond lengths. The dopants' and vacancies' sites aren't searched again in the reversed state, so it can differ in energy. Uniform reversal is a climbing elastic band on which the columns of atoms along c are held in step. The atoms are otherwise free. A barrier is its top over the starting state. That top wasn't tested for a second unstable direction, so a lower way may lie beside it. The polarisation is half the charge that a reversal moves along c, by Berry phases. Those phases, and the images' and the reversed state's energies, are at (¼, ¼, ¼). The steepest slope is the field along c at which the band's own path would run downhill throughout. Nothing is relaxed in a field, so it only estimates the intrinsic coercive field. Real films switch by nuclei and moving walls, at lower fields. The free path holds no atoms, and its barrier depends on the cell's size. It was searched with PET-MAD, on which its way between the saddles rests. The other methods have only the saddle that is highest in the main one.", "known_errors": ["The checks against measurements give mean differences, for r²SCAN+rVV10 unless another method is named. Our marks were set beforehand. A value's is in brackets, and changes between compositions or stresses have to be within 50% of their size, with 80% going the right way.", "The polarisation, against the remanent one of AlScN, AlBN, AlYN, AlGdN, GaScN and ZnMgO films: 7% off on 15 values (mark 10%); the changes are 37% off; 6 of 6 go the right way. This met our marks.", "The steepest slope of a uniform reversal's energy against its polarisation, in stress-free cells, against alloy films' coercive fields: 4.0 times as large on 9 values (mark 50%). This missed our marks. In clamped AlScN it's 6 times. Films switch by nuclei and moving walls.", "That slope's relative changes, against those of coercive fields: the changes are 39% off; 12 of 14 go the right way. This met our marks.", "Barriers have no measured values. Other dopants weren't checked, nor the effects of vacancies.", "VASP's r²SCAN+rVV10 differs by 1% on 6 barriers (of 228 meV per formula unit on average).", "In undoped crystals, on 24 barriers (of 409 meV per formula unit on average), the differences from the RPA are 3% for r²SCAN+rVV10, 4% for r²SCAN, 8% for PBEsol, 4% for LDA and 2% for HSE06.", "The free path is searched twice, the second time harder, and the lower sound one is kept. ", "Our DFT code warns that the Berry phases' mesh is coarse, but 2×2×4 k-points changed 7 polarisations by 0.2% at most.", "Another quasi-random arrangement of the dopants changed 12 uniform barriers by 4% on average, and 19 meV per formula unit at most."], "starting_state": {"r²SCAN+rVV10": {"a_A": 3.164, "c_A": 5.145, "c_over_a": 1.626, "mean_u": 0.3772, "least_and_most_buckling_of_a_column_A": [0.61, 0.66], "volume_per_cation_site_A3": 22.3, "by_element": {"Ga": {"coordination": 4.0, "bond_A": 1.943, "bader_charge_e": 1.67}, "Al": {"coordination": 4.0, "bond_A": 1.894, "bader_charge_e": 2.5}, "N": {"coordination": 4.0, "bond_A": 1.934, "bader_charge_e": -1.8}}}, "gap_eV": {"r²SCAN+rVV10": 2.75, "HSE06": 3.63}}, "uniform_reversal": {"by the layered hexagonal structure": {"motion": "Each buckled layer flattens, and buckles the other way.", "barrier_meV_per_formula_unit": {"r²SCAN+rVV10": 463.3, "r²SCAN": 469.8, "PBEsol": 437.6, "LDA": 454.1, "HSE06": 462.9}, "polarisation_uC_per_cm2": {"r²SCAN+rVV10": 134.8, "r²SCAN": 134.2, "PBEsol": 134.3, "LDA": 137.0}, "steepest_slope_as_a_field_there_and_back_MV_per_cm": {"r²SCAN+rVV10": [42.5, 42.4], "r²SCAN": [41.8, 41.7], "PBEsol": [40.2, 40.2], "LDA": [42.2, 42.1]}, "reversed_state's_energy_meV_per_formula_unit": {"r²SCAN+rVV10": 0.0, "r²SCAN": 0.0, "PBEsol": 0.0, "LDA": 0.0}, "r²SCAN+rVV10": {"anions'_mean_travel_against_the_cations_A": 1.264, "effective_charge_of_an_anion_over_that_travel_e": -2.97, "images": {"charge_switched_uC_per_cm2": [0.0, 6.9, 17.6, 34.8, 61.4, 96.0, 134.7, 173.6, 208.2, 234.9, 252.1, 262.7, 269.6], "energy_meV_per_formula_unit": [0.0, 24.5, 88.0, 181.9, 303.7, 417.3, 464.0, 417.2, 303.3, 181.3, 87.2, 24.6, 0.0], "largest_force_left_eV_per_A": 0.06}}, "top": {"r²SCAN+rVV10": {"a_A": 3.298, "c_A": 4.616, "c_over_a": 1.4, "mean_u": 0.5, "least_and_most_buckling_of_a_column_A": [0.0, 0.0], "volume_per_cation_site_A3": 21.74, "by_element": {"Ga": {"coordination": 3.6, "bond_A": 1.941, "bader_charge_e": 1.71}, "Al": {"coordination": 4.1, "bond_A": 1.932, "bader_charge_e": 2.52}, "N": {"coordination": 3.7, "bond_A": 1.94, "bader_charge_e": -1.84}}}, "gap_eV": {"r²SCAN+rVV10": 2.18, "HSE06": 3.01}}}}, "lowest_free_path_found": {"search": "PET-MAD relaxed 10 paths, towards 1 reversed state. The one that was kept, by its r²SCAN+rVV10 top, began as the route by the layered hexagonal structure, taken by single columns. It has 22 high summits in PET-MAD, of which r²SCAN+rVV10 refined 1.", "barrier_meV_per_formula_unit": {"r²SCAN+rVV10": 117.0, "r²SCAN": 111.2, "PBEsol": 110.3, "LDA": 117.6, "HSE06": 108.4}, "r²SCAN+rVV10": {"barrier_eV_per_cell": 5.62, "barrier_over_the_lowest_uniform_one": 0.25, "columns_at_the_top": {"under a fifth of the way": 10, "on their way": 1, "over four fifths of the way": 13}}, "top": {"r²SCAN+rVV10": {"a_A": 3.178, "c_A": 5.223, "c_over_a": 1.643, "mean_u": 0.5176, "least_and_most_buckling_of_a_column_A": [-0.68, 0.69], "volume_per_cation_site_A3": 22.84, "by_element": {"Ga": {"coordination": 3.9, "bond_A": 1.939, "bader_charge_e": 1.67}, "Al": {"coordination": 4.0, "bond_A": 1.893, "bader_charge_e": 2.5}, "N": {"coordination": 3.9, "bond_A": 1.93, "bader_charge_e": -1.81}}}, "gap_eV": {"r²SCAN+rVV10": 2.54, "HSE06": 3.4}}}, "changes": {"from": "AlN, stress-free", "the barrier to uniform reversal by the layered hexagonal structure, in meV per formula unit": {"r²SCAN+rVV10": 237.1, "r²SCAN": 235.0, "PBEsol": 243.1, "LDA": 260.0, "HSE06": 239.3, "methods_agree_on_the_sign": "yes"}, "the barrier on the lowest free path found, in meV per formula unit": {"r²SCAN+rVV10": 22.0, "r²SCAN": 19.8, "PBEsol": 17.8, "LDA": 21.6, "HSE06": 16.4, "methods_agree_on_the_sign": "yes"}, "the polarisation that reverses by the layered hexagonal structure, in μC/cm²": {"r²SCAN+rVV10": -0.2, "r²SCAN": -0.5, "PBEsol": 0.5, "LDA": 1.0, "methods_agree_on_the_sign": "no"}}, "r²SCAN+rVV10_structure_at_the_top_by_the_layered_hexagonal_structure": {"cell_A": [[9.894, 0.0, 0.0], [0.0, 11.424, 0.0], [0.0, 0.0, 9.232]], "fractional_positions": {"Ga": "0.9992 0.0000 0.9702; 0.1663 0.2504 0.9658; 0.9999 0.1679 0.2231; 0.1653 0.4168 0.2229; 0.9985 0.0000 0.4690; 0.9998 0.1671 0.7163; 0.9996 0.4999 0.9659; 0.1656 0.7494 0.9730; 0.1665 0.9161 0.2197; 0.9998 0.5004 0.4729; 0.1659 0.7494 0.4662; 0.9994 0.6657 0.7166; 0.1661 0.9160 0.7195; 0.3336 0.0005 0.9696; 0.5002 0.2503 0.9689; 0.3328 0.1677 0.2229; 0.5010 0.4176 0.2155; 0.3339 0.0002 0.4693; 0.5008 0.2500 0.4695; 0.3326 0.1671 0.7161; 0.5008 0.4177 0.7218; 0.3332 0.4988 0.9659; 0.5016 0.7499 0.9659; 0.3331 0.6664 0.2185; 0.5006 0.9163 0.2228; 0.3331 0.4996 0.4719; 0.5008 0.7495 0.4723; 0.3334 0.6663 0.7198; 0.5002 0.9161 0.7159; 0.6673 0.9994 0.9693; 0.8337 0.2507 0.9659; 0.6673 0.1669 0.2220; 0.8337 0.4179 0.2161; 0.8328 0.2508 0.4729; 0.6676 0.1663 0.7167; 0.8328 0.7497 0.9693; 0.6676 0.6664 0.2191; 0.8328 0.9151 0.2259; 0.6668 0.5008 0.4757; 0.8336 0.9150 0.7130", "Al": "0.1664 0.2504 0.4741; 0.1658 0.4172 0.7148; 0.9989 0.6659 0.2236; 0.6675 0.9995 0.4694; 0.8332 0.4179 0.7228; 0.6674 0.5009 0.9602; 0.8333 0.7493 0.4696; 0.6675 0.6662 0.7186", "N": "0.9992 0.0003 0.2190; 0.1664 0.2517 0.2323; 0.0013 0.1679 0.4693; 0.1661 0.4151 0.4810; 0.9994 0.0000 0.7202; 0.1662 0.2523 0.7075; 0.0010 0.1674 0.9700; 0.1659 0.4157 0.9568; 0.9999 0.5009 0.2195; 0.1640 0.7484 0.2196; 0.9976 0.6672 0.4576; 0.1663 0.9167 0.4695; 0.0000 0.4993 0.7193; 0.1651 0.7487 0.7196; 0.9981 0.6667 0.9824; 0.1665 0.9164 0.9696; 0.3335 0.0002 0.2190; 0.5004 0.2505 0.2183; 0.3315 0.1681 0.4697; 0.5015 0.4175 0.4685; 0.3333 0.9998 0.7199; 0.5004 0.2502 0.7199; 0.3319 0.1678 0.9694; 0.5031 0.4183 0.9688; 0.3318 0.4989 0.2188; 0.5016 0.7488 0.2185; 0.3334 0.6666 0.4688; 0.5021 0.9172 0.4690; 0.3312 0.4987 0.7190; 0.5024 0.7486 0.7196; 0.3335 0.6665 0.9695; 0.5014 0.9173 0.9697; 0.6672 0.0001 0.2322; 0.8332 0.2524 0.2187; 0.6672 0.1646 0.4692; 0.8321 0.4178 0.4820; 0.6673 0.9994 0.7064; 0.8334 0.2528 0.7201; 0.6672 0.1650 0.9694; 0.8312 0.4181 0.9569; 0.6683 0.5011 0.2070; 0.8339 0.7478 0.2308; 0.6689 0.6667 0.4809; 0.8313 0.9144 0.4693; 0.6687 0.5016 0.7290; 0.8329 0.7476 0.7081; 0.6684 0.6654 0.9569; 0.8321 0.9155 0.9696"}}, "run_times": ["one route's r²SCAN+rVV10 relaxations and elastic bands in our DFT code, with starts and steps from PET-MAD (96 atoms): 803 s on 4 vCPUs (AMD EPYC).", "a search for paths with PET-MAD, and its r²SCAN+rVV10 saddles in our DFT code (96 atoms): 2,518 s on 8 vCPUs (AMD EPYC).", "a search for paths with PET-MAD, and its r²SCAN+rVV10 saddles in our DFT code (96 atoms): 5,533 s on 16 vCPUs (AMD EPYC).", "r²SCAN+rVV10 single points in our DFT code, with a search for lower electronic states and Bader charges (96 atoms): 456 s on 8 vCPUs (AMD EPYC).", "the phases, bands and saddle relaxed again in r²SCAN, in our DFT code, with steps from PET-MAD (96 atoms): 880 s on 4 vCPUs (AMD EPYC).", "r²SCAN single points in our DFT code, with a search for lower electronic states (96 atoms): 119 s on 8 vCPUs (AMD EPYC).", "the phases, bands and saddle relaxed again in PBEsol, in our DFT code, with steps from PET-MAD (96 atoms): 403 s on 4 vCPUs (AMD EPYC).", "PBEsol single points in our DFT code, with a search for lower electronic states (96 atoms): 61 s on 8 vCPUs (AMD EPYC).", "the phases, bands and saddle relaxed again in LDA, in our DFT code, with steps from PET-MAD (96 atoms): 371 s on 4 vCPUs (AMD EPYC).", "LDA single points in our DFT code, with a search for lower electronic states (96 atoms): 60 s on 8 vCPUs (AMD EPYC).", "HSE06 single points in our DFT code, with a search for lower electronic states (96 atoms): 46 s on one H200.", "r²SCAN+rVV10 single points in our DFT code, with a search for lower electronic states and Berry phases (96 atoms): 143 s on 8 vCPUs (AMD EPYC).", "r²SCAN single points in our DFT code, with a search for lower electronic states and Berry phases (96 atoms): 130 s on 8 vCPUs (AMD EPYC).", "PBEsol single points in our DFT code, with a search for lower electronic states and Berry phases (96 atoms): 88 s on 8 vCPUs (AMD EPYC).", "LDA single points in our DFT code, with a search for lower electronic states and Berry phases (96 atoms): 84 s on 8 vCPUs (AMD EPYC)."]}